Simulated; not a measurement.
{"formula": "C4H6Cl4N2Zr", "space_group": "P2_1/c", "property": "electric field gradients and quadrupole couplings", "method": {"name": "r²SCAN+rVV10", "program": "dft", "known_error": "In our tests on 74 crystals, 83 quadrupole couplings of various elements lay typically 10% from the measured ones, and within 25% four times in five, though small ones can be far off."}, "notes": ["The gradients are for atoms at rest. Vzz is the tensor's principal value of largest size. A coupling is the size of eQVzz/h, for the isotope's tabulated quadrupole moment Q (Stone, IAEA, INDC(NDS)-0833, 2021). A site's number counts its element's sites in the structure's order.", "Our tests had no ²H, and no ¹⁴N in a molecule. Where water or a CH₃, NH₃ or NH₄ group turns, a measured coupling is an average, and can be far smaller.", "The remaining notes are on the crystal's structure and ground state.", "In a crystal of molecules, the gap in r²SCAN+rVV10 was typically 35 to 45% narrower than by G₀W₀ in our tests."], "structure": {"cell": {"a": 5.922, "b": 13.618, "c": 12.838, "beta": 95.96}, "sites": [["Zr", "4e", 0.0701, 0.1328, 0.2476], ["C", "4e", 0.3507, 0.6429, 0.5855], ["C", "4e", 0.377, 0.1023, 0.593], ["C", "4e", 0.4608, 0.5326, 0.8616], ["C", "4e", 0.477, 0.2085, 0.8687], ["N", "4e", 0.33, 0.0239, 0.3264], ["N", "4e", 0.3385, 0.2394, 0.3308], ["H", "4e", 0.2104, 0.6411, 0.6343], ["H", "4e", 0.2148, 0.0656, 0.5723], ["H", "4e", 0.3545, 0.1612, 0.6485], ["H", "4e", 0.422, 0.5694, 0.5801], ["H", "4e", 0.2886, 0.6689, 0.5073], ["H", "4e", 0.4377, 0.134, 0.5229], ["Cl", "4e", 0.0917, 0.6323, 0.085], ["Cl", "4e", 0.1448, 0.7287, 0.8211], ["Cl", "4e", 0.1517, 0.4969, 0.3217], ["Cl", "4e", 0.3102, 0.1335, 0.1065]], "relaxed_in": "r²SCAN+rVV10", "starting_structure": "a measured one from the Crystallography Open Database"}, "values": {"sites": {"Zr": {"Vzz_1e21_V_per_m2": 3.09, "asymmetry": 0.8, "isotope": "91Zr", "quadrupole_coupling_size_MHz": 13.1, "highest_NQR_line_MHz": 3.6}, "C1": {"Vzz_1e21_V_per_m2": 2.49, "asymmetry": 0.04}, "C2": {"Vzz_1e21_V_per_m2": 2.36, "asymmetry": 0.16}, "C3": {"Vzz_1e21_V_per_m2": -4.57, "asymmetry": 0.05}, "C4": {"Vzz_1e21_V_per_m2": -4.6, "asymmetry": 0.06}, "N1": {"Vzz_1e21_V_per_m2": -4.83, "asymmetry": 0.1, "isotope": "14N", "quadrupole_coupling_size_MHz": 2.39, "highest_NQR_line_MHz": 1.85}, "N2": {"Vzz_1e21_V_per_m2": -4.77, "asymmetry": 0.1, "isotope": "14N", "quadrupole_coupling_size_MHz": 2.36, "highest_NQR_line_MHz": 1.83}, "H1": {"Vzz_1e21_V_per_m2": 2.7, "asymmetry": 0.04, "isotope": "2H", "quadrupole_coupling_size_MHz": 0.187, "highest_NQR_line_MHz": 0.142}, "H2": {"Vzz_1e21_V_per_m2": 2.7, "asymmetry": 0.03, "isotope": "2H", "quadrupole_coupling_size_MHz": 0.187, "highest_NQR_line_MHz": 0.142}, "H3": {"Vzz_1e21_V_per_m2": 2.76, "asymmetry": 0.05, "isotope": "2H", "quadrupole_coupling_size_MHz": 0.19, "highest_NQR_line_MHz": 0.145}, "H4": {"Vzz_1e21_V_per_m2": 2.71, "asymmetry": 0.04, "isotope": "2H", "quadrupole_coupling_size_MHz": 0.187, "highest_NQR_line_MHz": 0.142}, "H5": {"Vzz_1e21_V_per_m2": 2.71, "asymmetry": 0.05, "isotope": "2H", "quadrupole_coupling_size_MHz": 0.187, "highest_NQR_line_MHz": 0.143}, "H6": {"Vzz_1e21_V_per_m2": 2.76, "asymmetry": 0.04, "isotope": "2H", "quadrupole_coupling_size_MHz": 0.191, "highest_NQR_line_MHz": 0.145}, "Cl1": {"Vzz_1e21_V_per_m2": 5.31, "asymmetry": 0.17, "Vzz_axis": "towards a neighbouring Zr", "isotope": "35Cl", "quadrupole_coupling_size_MHz": 10.5, "highest_NQR_line_MHz": 5.27}, "Cl2": {"Vzz_1e21_V_per_m2": 4.47, "asymmetry": 0.55, "Vzz_axis": "towards a neighbouring Zr", "isotope": "35Cl", "quadrupole_coupling_size_MHz": 8.82, "highest_NQR_line_MHz": 4.63}, "Cl3": {"Vzz_1e21_V_per_m2": 4.59, "asymmetry": 0.46, "Vzz_axis": "towards a neighbouring Zr", "isotope": "35Cl", "quadrupole_coupling_size_MHz": 9.07, "highest_NQR_line_MHz": 4.69}, "Cl4": {"Vzz_1e21_V_per_m2": 5.13, "asymmetry": 0.16, "Vzz_axis": "towards a neighbouring Zr", "isotope": "35Cl", "quadrupole_coupling_size_MHz": 10.1, "highest_NQR_line_MHz": 5.09}}}, "ground_state": {"method": "r²SCAN+rVV10", "program": "dft", "energy_above_hull_meV_per_atom": 209, "magnetic_order": "none"}, "notes_on_the_results": {"notes": ["By Löwdin's projections, Cl1's p orbital along the axis of Vzz holds 1.76 electrons, and the two across it 1.87 each on average; Cl3's p orbital along the axis of Vzz holds 1.74 electrons, and the two across it 1.85 each on average; Cl4's p orbital along the axis of Vzz holds 1.75 electrons, and the two across it 1.86 each on average. These counts move charge from anions to cations, so they compare only between sites with like neighbours, and to about 0.03 electron. In our tests an imbalance of under 0.2 electron followed the gradient poorly.", "The remaining notes are on the crystal's structure and ground state.", "Its volume ends 8% smaller than in the measured structure from which it began. The calculation leaves out thermal and zero-point expansion."]}, "run_times": {"this_property": ["r²SCAN+rVV10 single point with electric field gradients (68 atoms, 40 k-points): 67 s on 16 vCPUs (Intel Xeon).", "r²SCAN+rVV10 single point (68 atoms, 40 k-points): 57 s on 16 vCPUs (Intel Xeon).", "Together these used 33 vCPU-minutes."]}}